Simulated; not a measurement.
{"formula": "TiBe12", "space_group": "I4/mmm", "property": "the elastic constants, and the bulk, shear and Young's moduli", "method": {"name": "small strains, starting from the crystal as relaxed in r²SCAN+rVV10", "program": "our DFT code", "run_in": "r²SCAN+rVV10", "as_run": ["Our DFT code strained the relaxed crystal, in r²SCAN+rVV10."], "in_general": "The cell is strained slightly along each independent direction, its atoms are relaxed, and the elastic constants are read from the stresses, in the ground state's own method and magnetic order. The moduli are Hill's means for a dense polycrystal at 0 K. They say how a perfect crystal gives at first, and nothing of when it yields or breaks. Our DFT code, VASP or ABINIT gives the forces and stresses, and our own scripts fit the constants to them. Outside our DFT code they also relax the atoms, and they correct VASP's stress for its cutoff."}, "notes": ["Our DFT code strained the relaxed crystal, in r²SCAN+rVV10."], "values": {"bulk_modulus_in_GPa": 129, "shear_modulus_in_GPa": 145, "Young's_modulus_in_GPa": 317}, "structure": {"cell": {"a": 7.317, "c": 4.149}, "sites": [["Ti", "2a", 0, 0, 0], ["Be", "8f", 0.25, 0.25, 0.25], ["Be", "8i", 0.3512, 0, 0], ["Be", "8j", 0.283, 0.5, 0]], "relaxed_in": "r²SCAN+rVV10", "starting_structure": "a calculated one from the Materials Project"}, "notes_on_the_results": {"notes": ["Elastic constants in GPa (atoms relaxed under strains of about 2%, x along a and y in the plane of a and b): C₁₁ = 371, C₁₂ = −6.0, C₁₃ = 31.3, C₃₃ = 309, C₄₄ = 138, C₆₆ = 123.", "A polycrystal, by Hill's mean: bulk modulus 129 GPa, shear modulus 145 GPa, Young's modulus 317 GPa, Poisson's ratio 0.09."]}, "run_times": {"this_calculation": ["Our DFT code, r²SCAN+rVV10 relaxation in a fixed cell for the elastic constants, 4 runs (13 atoms, 16×16×16 k-mesh): from 26 s (4 steps) to 2.1 min (5 steps) on 16 vCPUs, summing to 4.5 min."]}}